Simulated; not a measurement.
{"material": "amorphous Sb₁₁Ga₁₀S₇₉", "family": "chalcogenide glasses", "design": {"Ge": 0, "As": 0, "Sb": 11, "Si": 0, "Ga": 10, "chalcogens": {"S": 100}}, "nominal_atomic_percent": {"Sb": 11, "Ga": 10, "S": 79.0}, "method": "One small cell of this glass, which a learned potential quenched from the melt. r²SCAN-D3 in the DFT code relaxed the atoms without spin, in a cell whose volume the potential had set, and HSE06 was run on the result. A gap lies between a cell's highest filled and lowest empty levels at Γ. The gap without tail states leaves about four orbitals per hundred atoms out of each band. The formation energy is from the elements' crystals, with no correction. The quench is many orders of magnitude faster than any real melt's, and the glass has no hydrogen or pores, so a deposited film may be denser or lighter. This composition may crystallise or unmix when it is really melted. In tests r²SCAN-D3 lowered the potential's resting cells by 20 to 75 meV/atom, so the potential's structures are approximate. No glass with Sb and without Ge was compared with measurements. In such selenides this potential has given Sb four Se at 2.72 Å, where measured Ge–Ga–Sb–Se glasses have three at 2.58 Å, so this network may be its artefact.", "check_against_measurements": "None of these values has been checked against measurements.", "atoms_in_the_cell": {"Ga": 8, "S": 65, "Sb": 10}, "shows_crystalline_order": false, "formation_energy_ev_per_atom": -0.141, "relaxation": {"converged": true, "steps": 24, "energy_change_ev": -2.645, "largest_force_left_ev_per_angstrom": 0.048}, "structure_from_the_learned_potential": {"cubic_cell_side_angstrom": 12.959, "positions_angstrom": {"Ga": [[6.222, 6.523, 12.621], [10.401, 12.487, 4.894], [10.12, 4.331, 6.658], [7.126, 8.919, 10.658], [0.56, 8.94, 9.748], [7.864, 7.461, 4.87], [12.691, 10.353, 0.04], [7.718, 4.167, 3.76]], "S": [[5.875, 0.584, 9.89], [3.047, 1.45, 7.953], [6.522, 0.51, 0.188], [12.437, 6.95, 9.698], [7.376, 9.665, 4.245], [4.303, 7.662, 0.119], [3.771, 11.016, 0.341], [6.275, 4.325, 0.295], [12.36, 10.612, 8.677], [11.938, 2.969, 7.178], [11.171, 11.719, 11.972], [11.524, 8.799, 1.279], [7.614, 7.666, 7.116], [5.078, 9.857, 10.154], [7.694, 9.397, 12.917], [4.754, 12.162, 3.744], [1.124, 0.292, 1.459], [8.663, 3.076, 5.515], [12.28, 0.39, 11.342], [9.737, 12.729, 7.034], [5.613, 5.137, 8.075], [4.907, 4.038, 9.676], [3.12, 4.871, 10.155], [2.924, 1.253, 11.634], [6.336, 2.376, 3.179], [12.035, 9.579, 6.948], [0.784, 9.512, 5.846], [9.143, 4.022, 10.008], [7.893, 7.555, 0.896], [4.372, 3.867, 0.917], [3.882, 8.219, 9.746], [11.588, 2.423, 3.743], [1.964, 12.867, 8.775], [11.047, 6.244, 5.746], [1.408, 9.472, 11.783], [1.331, 11.459, 5.475], [11.152, 1.038, 9.722], [9.954, 6.77, 4.124], [9.163, 5.365, 8.47], [4.537, 3.284, 2.912], [9.114, 2.725, 1.078], [10.219, 4.895, 11.501], [12.556, 3.885, 1.142], [6.977, 6.707, 10.507], [3.433, 8.962, 3.454], [6.411, 5.948, 4.094], [8.631, 0.091, 3.546], [10.836, 10.407, 4.123], [0.64, 11.36, 1.937], [11.609, 7.082, 0.181], [4.38, 4.624, 6.522], [2.485, 8.863, 8.416], [1.388, 6.618, 1.913], [12.308, 0.753, 4.634], [6.654, 12.396, 11.447], [6.538, 11.201, 7.394], [2.615, 5.564, 6.947], [12.118, 2.801, 9.195], [8.934, 9.926, 9.661], [1.83, 4.587, 8.571], [7.472, 1.404, 8.949], [4.098, 0.78, 6.327], [9.222, 4.496, 2.052], [0.711, 3.982, 12.396], [2.85, 12.466, 10.59]], "Sb": [[3.796, 6.773, 2.333], [3.875, 0.411, 0.873], [11.415, 1.698, 1.355], [7.394, 0.446, 6.611], [8.932, 10.766, 2.663], [3.836, 11.25, 5.855], [1.24, 6.503, 12.449], [10.35, 7.333, 10.881], [8.616, 9.899, 7.211], [5.127, 10.223, 2.244]]}}, "structure_relaxed_by_dft": {"cubic_cell_side_angstrom": 12.959, "positions_angstrom": {"Ga": [[6.306, 6.562, 12.725], [10.727, 12.482, 4.891], [10.018, 4.379, 6.847], [7.055, 8.939, 10.546], [0.459, 8.873, 9.955], [8.14, 7.385, 4.665], [12.624, 10.281, 0.354], [7.902, 4.086, 3.632]], "S": [[6.214, 1.4, 9.851], [2.483, 1.243, 7.366], [6.682, 0.64, 0.069], [12.502, 6.78, 9.787], [7.688, 9.691, 4.339], [4.371, 7.607, 0.349], [3.89, 11.189, 0.2], [6.373, 4.306, 0.114], [12.235, 10.483, 8.936], [11.742, 3.132, 7.899], [11.038, 11.774, 12.552], [11.512, 8.631, 1.485], [7.495, 7.509, 6.855], [5.083, 10.109, 10.119], [7.822, 9.546, 12.658], [4.6, 12.13, 3.751], [0.928, 0.19, 1.502], [8.427, 3.305, 5.745], [12.211, 0.138, 11.458], [9.657, 12.278, 6.906], [4.719, 5.366, 6.44], [5.098, 4.208, 8.097], [3.833, 4.996, 9.539], [3.36, 1.436, 11.511], [6.417, 2.385, 3.085], [11.932, 9.551, 7.128], [0.751, 9.368, 6.122], [9.003, 4.111, 10.205], [8.084, 7.768, 0.671], [4.516, 3.823, 0.776], [3.902, 8.491, 9.878], [11.819, 2.572, 4.166], [1.549, 0.252, 9.018], [11.083, 6.211, 6.099], [1.226, 9.377, 11.997], [1.284, 11.28, 5.56], [11.064, 0.456, 9.761], [10.244, 6.607, 4.264], [9.008, 5.462, 8.736], [4.689, 3.412, 2.895], [9.658, 2.623, 0.921], [9.785, 5.031, 11.83], [0.58, 3.349, 1.223], [6.61, 6.786, 10.498], [3.248, 9.013, 3.298], [6.841, 6.085, 3.398], [9.096, 0.189, 3.44], [11.198, 10.456, 3.979], [0.798, 11.27, 2.1], [11.643, 6.975, 0.299], [2.834, 4.721, 5.834], [2.423, 9.154, 8.672], [1.329, 6.373, 2.056], [12.532, 0.883, 5.082], [6.719, 12.789, 11.184], [6.372, 11.301, 7.418], [1.581, 5.509, 7.268], [11.273, 2.541, 9.753], [8.842, 9.804, 9.473], [1.968, 4.35, 8.95], [7.793, 1.623, 8.628], [4.139, 0.224, 6.93], [9.707, 4.241, 2.145], [0.254, 4.052, 12.309], [2.958, 12.7, 10.321]], "Sb": [[3.729, 6.687, 2.525], [4.174, 0.581, 0.721], [11.805, 1.722, 1.851], [7.466, 0.408, 6.413], [9.208, 10.82, 2.662], [3.796, 10.951, 5.746], [1.175, 6.463, 12.602], [10.424, 7.303, 10.966], [8.274, 9.825, 7.068], [5.049, 10.228, 2.18]]}}, "run_times": ["a learned potential's quench at 0.5 K/ps in LAMMPS, 4 melts to a run, 4 runs (400 atoms): 6,851 to 6,923 s each on 4 vCPUs (AMD EPYC).", "a learned potential's quench of 6 small cells in LAMMPS (78 atoms): 292 s on 4 vCPUs (AMD EPYC).", "r²SCAN-D3 relaxation, 6 runs (78 to 83 atoms): 116 to 448 s each on 16 vCPUs (AMD EPYC, Intel Xeon).", "r²SCAN-D3 single point, 6 runs (78 to 83 atoms): 8 to 14 s each on 16 vCPUs (AMD EPYC).", "HSE06 single point, 6 runs (78 to 83 atoms): 20 to 46 s each on 16 vCPUs (AMD EPYC, Intel Xeon)."]}